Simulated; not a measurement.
{"formula": "Nb2Se9", "space_group": "P-1", "property": "point defect", "of": {"defect": "I on Se's site", "site": ["Se", "2i", 0.2303, 0.4265, 0.0884]}, "method": {"name": "HSE06 supercell at one k-point, with the atoms held where r²SCAN+rVV10 left them after a search in PBEsol, and corrected for its size", "program": "VASP 6.6.1, with our DFT code for the band gap and the permittivities, and pydefect 0.10.1 for the correction", "known_error": "Twenty donors' levels were 0.13 eV from measured ones on average, but the eight deeper than 0.1 eV were 0.3 off and the worst 1.2."}, "notes": ["Only the nearest neighbours are listed, so longer bonds may be left out."], "caution": "Some of these results are doubtful; see the notes after them.", "structure": {"cell": {"a": 8.213, "b": 8.351, "c": 8.464, "alpha": 98.83, "beta": 94.66, "gamma": 91.96}, "sites": [["Nb", "2i", 0.0838, 0.1375, 0.1023], ["Nb", "2i", 0.4109, 0.4022, 0.3626], ["Se", "2i", 0.0515, 0.5936, 0.7793], ["Se", "2i", 0.0759, 0.8405, 0.1747], ["Se", "2i", 0.1089, 0.2878, 0.4146], ["Se", "2i", 0.1666, 0.0258, 0.8104], ["Se", "2i", 0.2303, 0.4265, 0.0884], ["Se", "2i", 0.311, 0.6824, 0.5046], ["Se", "2i", 0.4046, 0.0954, 0.1913], ["Se", "2i", 0.4646, 0.3039, 0.6445], ["Se", "2i", 0.4734, 0.6889, 0.917]], "relaxed_in": "r²SCAN+rVV10", "starting_structure": "a calculated one from the Materials Project"}, "values": {"host_band_gap_eV": 1.48, "stable_charges": [0, -1], "further_charges_may_be_stable": true, "transition_levels": [{"charges": "0/-1", "above_valence_band_eV": 0.17, "below_conduction_band_eV": 1.31}]}, "ground_state": {"method": "r²SCAN+rVV10", "program": "our DFT code", "energy_above_hull_meV_per_atom": 0, "magnetic_order": "none"}, "notes_on_the_results": {"notes": ["Charges from +1 to −1 were calculated, in a supercell of 66 atoms whose images lie 11.9 Å apart. There, at one mean-value k-point, away from Γ, VASP relaxed ten defect structures with PBEsol, and then, with r²SCAN+rVV10, the best at each charge that the defect held. A relaxation stops, often at its first step in the second functional, once it is predicted to gain under 4 meV more in the first or 8 meV in the second, and that gain is counted. One that runs out of steps may have up to 50 meV left. The size correction (after Kumagai and Oba) uses a static permittivity of 7 to 22 by axis. Of three sites it is on the one that is lowest at a charge of +1, by 0.24 and 0.44 eV in PBEsol. Its other charges were started only there, and on another site its levels may differ. Of the nine sites that Se has, only three were calculated.", "VASP then ran HSE06 on two of the defect's structures and on the perfect cell, with the atoms held. Those are the states that were stable in r²SCAN or might become so, and the hybrid hasn't tested any other charge. The valence-band top is the perfect cell's highest level, moved by r²SCAN's step from its k-point to the true top, and the gap of 1.5 eV is HSE06's by our DFT code.", "As the Fermi level rises through the gap, the defect's charge goes from 0 to −1. (0/−1) lies 0.17 eV above the valence-band top and 1.31 eV below the conduction-band bottom. No positive state was found to be stable in the gap.", "Counting from the valence-band top, the study from r²SCAN+rVV10's energies, in the same gap, has (0/−1) not settled.", "At a charge of 0, with one unpaired electron and 85% of the atoms' spin on two Nb, it has 2 Nb at 2.95 Å and 4 Se at 3.31 to 3.39 Å, where Se had 4 Se at 2.65 to 3.47 Å and 2 Nb at 2.69 Å, and lies 0.4 Å off the site, and one Se atom has moved 1.0 Å away from the defect's site. At a charge of −1, it has 2 Nb at 2.96 Å and 4 Se at 3.26 to 3.37 Å, where Se had 4 Se at 2.65 to 3.47 Å and 2 Nb at 2.69 Å, and lies 0.3 Å off the site, and one Se atom has moved 0.9 Å away from the defect's site.", "At a charge of 0, HSE06 leaves a force of 1.0 eV/Å, net of any in the perfect cell, on an atom, so that state might gain up to some tenths of an eV by relaxing.", "The study in r²SCAN has this doubt. By a count of its electrons it could be a donor, but no run at a positive charge gave a state that is counted. r²SCAN's valence band lies above HSE06's, and may cover a donor level. So any level near that band may be wrong, and a positive charge may be stable.", "The remaining notes are on the crystal's structure and ground state.", "At its size, the gap in r²SCAN+rVV10 is typically 20 to 40% too narrow, by our tests, and can be under half the real one."]}, "run_times": {"this_property": ["Our DFT code, r²SCAN single point, 2 runs (22 atoms): 9 s (3×3×3 k-mesh) and 18 s (80 k-points) on 16 vCPUs (AMD EPYC).", "Our DFT code, r²SCAN single point with band energies, 4 runs (22 atoms): from 10 s (36 k-points, bands at 4 k-points) to 52 s (48 k-points, bands at 151 k-points) on 16 vCPUs (AMD EPYC), summing to 1.9 min.", "Our DFT code, HSE06 single point with band energies (22 atoms, 24 k-points, bands at 3 k-points): 6.0 min on 32 vCPUs (AMD EPYC).", "Our DFT code, r²SCAN DFPT Γ-point phonons, permittivity and Born charges with their ground state (22 atoms, 48 k-points, further k-points of its own for the field's response): 6.9 min on 16 vCPUs (AMD EPYC).", "pydefect, finite-size charge corrections, 10 runs: 2 to 3 s each on 4 vCPUs (AMD EPYC), summing to 21 s.", "Its runs, timed or not, include those on the perfect crystal, and the semilocal search for the defect's structures."]}}